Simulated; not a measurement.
{"formula": "HfZr2Pd9", "space_group": "P4/mmm", "property": "orbital make-up of the electronic states", "method": {"name": "r²SCAN, with Löwdin's projections of the states", "program": "our DFT code", "known_error": "In our tests on 61 crystals, our DFT code and VASP agreed within 0.05 eV on a centre and 1 point on a share nine times in ten, but another choice of orbitals often changes a share by 10 to 60% of itself, and typically moves a centre by 0.1 eV, or by 0.3 for an early metal's d and 0.7 for a metal's p."}, "notes": ["Our DFT code projects the states on free atoms' orbitals, made orthogonal by Löwdin's method, and our own script averages over energy, so counts and shares are approximate.", "A shell's centre is the mean energy of the middle 80% of its filled states, over all its element's atoms, and its marks are the means around their 10% and 90% points. Its count includes its share of the bonds, so a formally empty shell has one too.", "Energies are from the Fermi level, and states are counted down to −12 eV, or −17 for Hf 5d and Zr 4d. A shell may have gaps between its marks, so its centre is a mean and needn't be a level. Weight in a distant band can pull a mark far out, and the centre too.", "Densities of states are of both spins, and are converged to about 5%, except beside narrow peaks and in dips. Those at the Fermi level are averaged over about 0.1 eV, so beside a steep edge they take in its tail.", "The rest of the states lies in shells that aren't named, such as most elements' outer s, or in no orbital, as between the atoms. Most metals' empty p shells aren't projected on, so their neighbours' counts and shares take in part of that weight.", "These states are calculated without spin–orbit coupling, which would split Hf 5d."], "structure": {"cell": {"a": 3.992, "c": 11.985}, "sites": [["Hf", "1a", 0, 0, 0], ["Zr", "2g", 0, 0, 0.3332], ["Pd", "1c", 0.5, 0.5, 0], ["Pd", "2e", 0, 0.5, 0.5], ["Pd", "2h", 0.5, 0.5, 0.3327], ["Pd", "4i", 0, 0.5, 0.1655]], "relaxed_in": "r²SCAN", "starting_structure": "a calculated one from the Alexandria database"}, "values": {"filled_shells": {"Hf 5d": {"electrons_per_atom": 2.7, "centre_eV": -4.34, "lower_mark_eV": -6.3, "upper_mark_eV": -1.8}, "Zr 4d": {"electrons_per_atom": 2.8, "centre_eV": -4.2, "lower_mark_eV": -6.3, "upper_mark_eV": -1.6}, "Pd 4d": {"electrons_per_atom": 9.2, "centre_eV": -4.33, "lower_mark_eV": -6.1, "upper_mark_eV": -2.5}}, "states_at_the_fermi_level_per_eV_per_atom": 0.26, "mean_states_per_eV_per_atom_in_ranges_from_the_fermi_level": {"−1.5 to 0 eV": 0.084, "−0.3 to 0 eV": 0.081, "0 to 0.3 eV": 1.0, "0 to 1.5 eV": 1.18}, "shares_at_the_fermi_level_percent": {"Zr 4d": 44, "Pd 4d": 15, "Hf 5d": 10, "the rest": 31}, "states_at_the_fermi_level_per_eV_per_atom_of_its_element": {"Hf 5d": 0.32, "Zr 4d": 0.67, "Pd 4d": 0.052}}, "ground_state": {"method": "r²SCAN", "program": "our DFT code", "energy_above_hull_meV_per_atom": 24, "magnetic_order": "none"}, "notes_on_the_results": {"notes": ["Within 1.5 eV of the Fermi level the density of states, per eV and atom and averaged over about 0.1 eV, is highest (2.31) at +0.40 eV. It stays above half of that from +0.18 to +0.93 eV. Within 1.5 eV of the Fermi level it is lowest (0.035) at −0.30 eV."]}, "run_times": {"this_property": ["Our DFT code, r²SCAN single point with density of states (12 atoms, 243 k-points, 1,734-point k-mesh for the density of states): 42 s on 16 vCPUs (Intel Xeon)."]}}